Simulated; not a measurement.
{"formula": "PbVO2(SeO3)F", "space_group": "Pbca", "property": "relaxed structure and ground state", "method": {"name": "MS2", "program": "VASP 6.6.1", "in_general": "The crystal is relaxed with density functional theory in VASP, a plane-wave PAW code, using MS2, a meta-GGA functional, with spin. DFT starts from a learned potential's guess (PET-MAD or PET-OMat) where that lies near the starting structure, and from the starting structure too where the guess goes far. A few collinear magnetic orders are tried wherever a moment survives, and the relaxation keeps the starting symmetry unless such an order lowers it. All this is at 0 K, for perfectly ordered crystals, without zero-point energy, spin–orbit coupling, a Hubbard U or long-range dispersion forces. VASP gives the energies, forces and stresses, and our own optimiser moves the atoms and the cell, with the stress corrected for the finite cutoff. In our tests, runs on one structure settled in states up to 0.17 eV per atom apart, and volumes were up to 8% too small.", "caveats": ["Spin–orbit coupling, which is left out, may narrow this gap. In our tests on 186 insulators with lead, pooled over methods from PBE and r²SCAN to hybrids and G₀W₀, it took 0.3 eV off the gap in the median, and up to 1.4."]}, "structure": {"cell": {"a": 8.161, "b": 12.926, "c": 9.856}, "sites": [["Pb", "8c", 0.1486, 0.1751, 0.2406], ["V", "8c", 0.0815, 0.5967, 0.9507], ["Se", "8c", 0.1733, 0.5886, 0.5519], ["O", "8c", 0.0463, 0.0174, 0.3748], ["O", "8c", 0.1319, 0.6073, 0.3868], ["O", "8c", 0.1388, 0.1528, 0.5678], ["O", "8c", 0.1764, 0.6675, 0.8395], ["O", "8c", 0.2315, 0.0417, 0.0563], ["F", "8c", 0.0966, 0.7018, 0.1004]], "relaxed_in": "MS2", "starting_structure": "a measured one from the Crystallography Open Database", "before_relaxation": {"space_group": "Pbca", "cell": {"a": 8.147, "b": 13.026, "c": 9.812}, "sites": [["Pb", "8c", 0.142, 0.1733, 0.2343], ["V", "8c", 0.0827, 0.5972, 0.9502], ["Se", "8c", 0.1724, 0.5891, 0.55], ["O", "8c", 0.0449, 0.0155, 0.3717], ["O", "8c", 0.1336, 0.6076, 0.3845], ["O", "8c", 0.1411, 0.152, 0.5681], ["O", "8c", 0.1766, 0.6664, 0.8364], ["O", "8c", 0.2279, 0.04, 0.054], ["F", "8c", 0.0977, 0.7014, 0.0997]]}}, "values": {"volume_Å3_per_atom": 14.44, "density_g_per_cm3": 5.57, "formation_energy_eV_per_atom": -1.723, "band_gap_eV": 2.9, "least_direct_gap_eV": 2.91, "magnetic_order": "none"}, "measured": ["Measured at an unlisted temperature: a = 8.147 Å, b = 13.026 Å and c = 9.812 Å (Cao et al., Inorganic Chemistry, 2014; COD 4340647). The relaxed volume is 0.1% smaller. In the measured cell, the relaxed fractional coordinates put every atom within 0.09 Å of its measured place."], "notes_on_the_results": {"notes": ["Relaxed PbVO₂(SeO₃)F: space group Pbca, 72 atoms in the primitive cell, 14.44 Å³ per atom, 5.57 g/cm³", "Neighbours: Pb has 6 O at 2.46 to 2.80 Å and 2 F at 2.52 and 2.57 Å [1 more O at 3.24 Å]. V has 5 O (2 at 1.62 to 1.68, 2 at 1.95 to 1.98 and 1 at 2.26 Å, the nearest two 106° apart) and 1 F at 2.01 Å [VO₅F octahedron, uneven bonds, angles 77 to 106°]. Se has 3 O (1 at 1.68 and 2 at 1.75 Å) [SeO₃ trigonal pyramid]. O1 has 2 V at 1.68 and 2.26 Å (98° apart) and 1 Pb at 2.57 Å. O2 has 1 Se at 1.68 Å and 2 Pb at 2.46 and 2.75 Å. O3 and O5 have 1 Se at 1.75 Å, 1 V at 1.95 to 1.98 Å (Se–O–V 123 to 129°) and 1 Pb at 2.59 to 2.80 Å. O4 has 1 V at 1.62 Å and 1 Pb at 2.67 Å (V–O–Pb 159°). F has 1 V at 2.01 Å and 2 Pb at 2.52 and 2.57 Å. The shortest V–V distance is 2.99 Å and Pb–V 3.72 Å.", "Formation energy: −1.723 eV per atom, from fcc Pb (space group Fm-3m), bcc V (space group Im-3m), trigonal Se (space group P3_121), O₂ molecules and F₂ molecules.", "Magnetism: no moments survive from a start with parallel spins.", "Band gap (MS2): 2.90 eV, indirect, from Γ to a point near k = (0, 0, 0.39). At their nearest, the two edges' k-points lie 0.25 Å⁻¹ apart. The least direct gap is 2.91 eV, at Γ. Spin–orbit coupling, which is left out, may narrow this gap. In our tests on 186 insulators with lead, pooled over methods from PBE and r²SCAN to hybrids and G₀W₀, it took 0.3 eV off the gap in the median, and up to 1.4. Here k is in the reciprocal axes of the conventional cell."]}, "run_times": {"this_calculation": ["The learned potential PET-OMat, first guess at the structure, which DFT may not use (72 atoms): 13 s on 4 vCPUs (Intel Xeon).", "VASP, MS2 single point (72 atoms, 8 k-points, spin-polarised, light settings): 68 min on 16 vCPUs (AMD EPYC).", "The learned potential PET-OMat, finite-difference Hessian to precondition DFT's relaxation, 2 runs (72 atoms): 19 to 20 s each on 4 vCPUs (AMD EPYC).", "VASP, MS2 relaxation, 2 runs (72 atoms): 59 min (24 k-points, 3 steps) and 77 min (8 k-points, 5 steps) on 32 vCPUs.", "VASP, MS2 single point with band energies (72 atoms, 12 k-points, bands at 71 k-points): 2.9 h on 16 vCPUs (AMD EPYC).", "Together these used 138 vCPU-hours."]}}